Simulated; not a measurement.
{"formula": "FeCoRh4Ga2", "space_group": "P4/mmm", "property": "plasma frequency and Fermi velocity", "method": {"name": "r²SCAN", "program": "The DFT code and BoltzTraP2 26.3.1", "known_error": "In our tests on 28 metals, its plasma frequencies missed the measured ones by 13% in the median and were mostly too high, most of all in the magnets Fe and FeSn, at 1.7 and 2.6 times the measured."}, "notes": ["BoltzTraP2 interpolated the bands from 189 irreducible k-points. The sums over the Fermi surface are at 300 K, without spin–orbit coupling. The plasma frequency is Drude's, unscreened. All electrons are taken to have one mean free path λ, which isn't calculated. Correlations that make electrons heavier are left out.", "These are the figures of the magnetic order that is given, and can change much with that order.", "The remaining notes are on the crystal's structure and ground state.", "r²SCAN can give a metal moments that are too large, or that the real one lacks, and can choose the wrong order."], "structure": {"cell": {"a": 4.216, "c": 5.958}, "sites": [["Fe", "1a", 0, 0, 0], ["Co", "1d", 0.5, 0.5, 0.5], ["Rh", "4i", 0, 0.5, 0.2486], ["Ga", "1b", 0, 0, 0.5], ["Ga", "1c", 0.5, 0.5, 0]], "relaxed_in": "r²SCAN", "starting_structure": "a calculated one from the Open Quantum Materials Database"}, "values": {"plasma_frequency_eV": 4.19, "rms_fermi_velocity_1e5_m_per_s": 7.62, "resistivity_times_mean_free_path_1e-16_ohm_m2": 26.5, "lowest_plasma_frequency_eV": 4.18, "highest_plasma_frequency_eV": 4.2, "resistivity_times_mean_free_path_along_best_axis_1e-16_ohm_m2": 26.4, "resistivity_times_mean_free_path_along_worst_axis_1e-16_ohm_m2": 26.7, "spin_polarisation_of_current_percent": 91}, "ground_state": {"method": "r²SCAN", "program": "dft", "energy_above_hull_meV_per_atom": 0, "magnetic_order": "ferromagnetic"}, "notes_on_the_results": {"notes": ["The plasma frequency is 4.20 eV in the ab plane and 4.18 along c, with a root mean square of 4.19.", "The resistivity times λ is 26.4 × 10⁻¹⁶ Ω m² in the ab plane and 26.7 along c, with a harmonic mean of 26.5.", "The mean plasma frequency is 4.09 eV for the majority spin and 0.91 eV for the minority spin, which add in squares. In these sums the two spins have 0.08 and 0.08 states per eV and atom, with root-mean-square velocities of 10.5 and 2.33 × 10⁵ m/s. With one relaxation time, the current's spin polarisation is 91%, in favour of the majority spin."]}, "run_times": {"this_property": ["r²SCAN single point with band energies, 3 runs (8 atoms, 810 k-points, spin-polarised): from 11 s (bands at 75 k-points) to 22 s (bands at 320 k-points) on 16 vCPUs (AMD EPYC), summing to 48 s.", "BoltzTraP2, band interpolation and Boltzmann transport, 2 runs (8 atoms): 14 s (10 bands, 75 irreducible k-points) and 16 s (12 bands, 189 irreducible k-points) on 4 vCPUs (AMD EPYC).", "Together these used 15 vCPU-minutes."]}}